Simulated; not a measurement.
{"formula": "RbC8", "space_group": "Fddd", "property": "sound speeds, the Debye temperature, and rough estimates of the thermal conductivity", "method": {"name": "Christoffel's equation for sound, starting from the crystal as relaxed in vdW-DF2", "program": "VASP 6.6.1", "run_in": "vdW-DF2", "by_quantity": ["Debye temperature, longitudinal speed of sound, transverse speed of sound: vdW-DF2, from the elastic constants"], "in_general": "The elastic constants, from strained cells in the ground state's own method, give the speeds and the Debye temperature. Cahill's model gives the conductivity of a glass, and Slack's formula a rough one for the crystal, with no scattering calculated and the anharmonicity guessed from Poisson's ratio. In our test on 51 measured crystals, with r²SCAN's elastic constants, Slack's was typically off by a factor of 2.6, either way. The ground state's own program gives the stresses. Our own scripts fit the elastic constants to them, and apply the published formulas."}, "values": {"longitudinal_sound_speed_of_a_polycrystal_in_km/s": 8.56, "shear_sound_speed_of_a_polycrystal_in_km/s": 5.22, "Debye_mean_of_the_sound_speeds_in_km/s": 2.37, "highest_sound_speed_in_any_direction_in_km/s": 15.44, "lowest_sound_speed_in_any_direction_in_km/s": 1.14, "acoustic_impedance_of_a_polycrystal_in_MRayl": 20.3, "Debye_temperature_from_the_elastic_constants_in_K": 291, "least_lattice_thermal_conductivity_at_300_K_by_Cahill's_model_in_W/(m_K)": 1.35, "lattice_thermal_conductivity_at_300_K_by_Slack's_formula_in_W/(m_K)": null}, "structure": {"origin_choice": 2, "cell": {"a": 4.983, "b": 8.629, "c": 23.696}, "sites": [["Rb", "8a", 0.125, 0.125, 0.125], ["C", "32h", 0.1251, 0.2916, 0], ["C", "32h", 0.1251, 0.2916, 0.5009]], "relaxed_in": "vdW-DF2", "starting_structure": "a calculated one from the Alexandria database"}, "notes_on_the_results": {"notes": ["Sound, from the elastic constants by VASP's vdW-DF2: in a polycrystal 8.56 km/s lengthwise and 5.22 in shear, from a bulk modulus of 87.7 GPa, a shear modulus of 64.4 GPa and a density of 2.37 g/cm³. Its acoustic impedance is 20.3 MRayl.", "The three waves' speeds in km/s are 15.44, 10.20 and 1.14 along a; 15.44, 10.20 and 1.21 along b; 3.39, 1.21 and 1.14 along c. Over all directions they range from 1.14 to 15.44.", "Debye temperature: 291 K, from a mean speed of 2.37 km/s, which is over the single crystal's directions and weights the slowest waves most.", "Cahill's model gives 1.35 W/(m K) at 300 K for the conductivity that its lattice would have as a glass, which is roughly the least that it could have.", "In vdW-DF2 it is a metal, whose electrons carry and scatter heat, so Slack's estimate is left out."]}, "run_times": {"this_calculation": ["The learned potential PET-OMat, finite-difference Hessian to precondition DFT's relaxation, 6 runs (18 atoms): 10 to 12 s each on 4 vCPUs (AMD EPYC), summing to 64 s.", "VASP, vdW-DF2 relaxation in a fixed cell for the elastic constants, 6 runs (18 atoms, 12×12×12 k-mesh, 3 steps): 38 to 76 min each on 32 vCPUs, summing to 5.5 h.", "Together these used 177 vCPU-hours."]}}